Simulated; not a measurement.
{"material": "amorphous SiO₂/largely crystalline HfO₂ with an oxide layer of 50% Mo and 50% Tm", "family": "dipole layers between amorphous silica and largely crystalline hafnia", "design": {"dopant": "Mo", "codopant": "Tm", "share": 50}, "added_cations_1e14_per_cm2": {"Mo": 3.63, "Tm": 3.63}, "method": "Learned potentials made this structure. NEP89 quenched the two films, and PET-MAD relaxed them, and then, with every mass set to 25 u, melted the middle of the stack at 5000 K, held it at 3200 K for 4.5 ps, cooled it to 1400 K in 9 ps and then to 100 K, and relaxed it. r²SCAN in our DFT code at 500 eV (PAW, Γ point, dipole correction) then relaxed it for up to 12 steps, towards 0.12 eV/Å. Atoms tagged 0 stayed where the potentials put them, and those tagged 2 moved as one body. The undoped stacks' and crystalline oxides' values were calculated beforehand in our DFT code, with the same PAW files. A threshold shift is the vacuum step of a blank, which is the same stack with a layer of HfO₂, less this stack's. The learned potential is poor for open 4f shells, so it melted Lu in place of Tm, and only the DFT relaxation tells the two apart. There Tm is trivalent, with its 4f electrons held in the core, so their levels are left out of the gap.", "check_against_measurements": "This method missed its check: for six elements, differences between mean shifts were 0.32 V off, where 0.25 was allowed and predicting no change gives 0.44. That supports a large change's direction, and not its size. The other quantities are unchecked. No measured shift was compared for Mo. No measured shift was compared for Tm.", "limits": "There is no silicon channel, gate metal or fixed charge, and the layer was put at the interface by hand. The potentials have no explicit long-range electrostatics. PET-MAD's energies favour large dipoles more than r²SCAN's do, so it probably exaggerates differences between layers. The slab's free faces can set its gap. The melt's height is fixed by an assumed volume for each oxide, which the added thickness mostly repeats.", "note": "This is one small glass. Its step scatters from glass to glass by 0.6 to 1.2 V, depending on the layer, so only the mean of many is a prediction. A state's shares are as our DFT code divides it among the atoms, and another division would give other shares.", "caution": "Some of these results are doubtful; see the notes after them.", "zero_of_the_shifts": "The blank only adds HfO₂ to HfO₂, which should shift nothing, yet its vacuum step lies 0.26 ± 0.05 V from that of the stack with no layer, for an unknown cause. So the zero of these shifts is unsure by about that much, and those from the blank were mostly more negative than the measured ones. This layer's mean shift is negative from the blank and positive from the stack with no layer, so the calculation doesn't show which way it moves a threshold.", "threshold_shift_of_all_cells_V": {"mean": -0.023, "standard_error": 0.073, "cells": 126, "mean_from_the_stack_with_no_layer": 0.239}, "r2SCAN": {"vacuum_step_hafnia_less_silica_eV": -1.805, "slab_gap_eV": 2.67, "highest_filled_state_shares": {"Si": 0.0, "O": 0.95, "Hf": 0.05, "Mo": 0.0, "Tm": 0.0}, "lowest_empty_state_shares": {"Si": 0.0, "O": 0.37, "Hf": 0.03, "Mo": 0.58, "Tm": 0.01}, "threshold_shift_V": 0.2, "largest_force_left_eV_per_angstrom": 0.651, "dopants": {"Mo": {"effective_coordination_number": 4.06, "oxygen_bond_angstrom": 1.79, "share_of_its_oxygens_on_Si": 0.11, "share_of_its_oxygens_on_Hf": 0.44}, "Tm": {"effective_coordination_number": 5.31, "oxygen_bond_angstrom": 2.182, "share_of_its_oxygens_on_Si": 0.23, "share_of_its_oxygens_on_Hf": 0.5}}, "Si_O_Si_bridges": 45, "oxygens_on_one_Si": 6, "O_O_bonds": 0}, "structure_from_the_learned_potentials": {"cell_angstrom": [10.5, 10.5, 30.0], "elements": "Si Si O O Si O O Si O Si Si Si O O O O Si Si O O O O Si O O O O O Si O Si O O O O O Si O Si O Si O O O O O O O O O Si O Si Si Si Si O Si O O O O O Si Si O O O O O O Si O Hf O Hf O O O O O O O O O Hf O Hf Hf O O O O O O Hf Hf O Hf Hf O O O O O O Hf Hf O Hf Hf Hf O O Hf O Hf O O Hf O Hf O O Hf Hf O Hf O O O O O O Hf O O O O Hf O Hf O O Mo O O Mo O O O O Tm O Tm O O O O Tm O Tm Mo O O O O O Mo O", "tags": "01100001000110100010110101011010010101101011100000010111000111101101010122212111112121121221121211112112222111212221222222221211222111221122111111111111111111111111111111", "positions_angstrom": [[4.136, 7.156, 6.33], [7.186, 9.933, 11.961], [7.76, 2.683, 11.332], [8.192, 3.64, 8.648], [0.783, 10.255, 5.982], [3.46, 0.611, 9.014], [5.888, 6.121, 8.549], [4.936, 6.077, 11.6], [10.328, 5.417, 7.927], [1.398, 2.364, 6.476], [1.23, 7.497, 5.901], [5.804, 7.865, 13.994], [8.319, 9.48, 10.894], [1.045, 3.868, 6.052], [2.561, 2.888, 10.041], [9.166, 0.664, 8.847], [3.33, 0.616, 7.407], [4.938, 7.411, 8.946], [4.842, 6.84, 13.086], [4.761, 0.127, 6.868], [5.734, 2.044, 12.847], [6.691, 7.072, 15.084], [5.347, 4.935, 7.527], [3.48, 0.962, 11.594], [4.253, 4.158, 8.436], [6.629, 8.808, 13.001], [7.31, 9.97, 7.083], [1.277, 6.464, 9.896], [9.018, 8.042, 10.732], [4.71, 5.647, 6.211], [8.654, 3.458, 10.209], [0.608, 2.029, 7.857], [0.932, 1.259, 5.347], [1.108, 0.68, 10.128], [3.703, 7.352, 7.889], [3.885, 4.926, 11.079], [5.804, 9.42, 7.151], [5.098, 2.6, 10.373], [7.882, 5.626, 11.912], [8.168, 1.87, 6.702], [10.494, 1.496, 9.258], [9.794, 10.191, 6.578], [7.895, 0.553, 12.87], [5.938, 0.097, 11.143], [0.918, 5.517, 12.304], [0.265, 6.257, 5.458], [1.03, 7.616, 7.531], [5.348, 8.243, 6.083], [2.071, 10.156, 7.0], [5.714, 8.797, 8.655], [7.937, 3.423, 7.075], [10.089, 2.73, 10.188], [8.584, 0.428, 7.325], [2.618, 1.262, 10.237], [3.969, 3.708, 9.975], [1.176, 6.947, 11.43], [6.418, 3.913, 6.898], [10.377, 4.962, 6.365], [2.784, 7.264, 5.473], [4.762, 7.292, 10.536], [2.464, 7.608, 12.029], [8.849, 4.93, 10.805], [4.451, 9.134, 19.17], [0.256, 6.779, 8.696], [5.066, 1.421, 11.504], [7.858, 7.132, 11.345], [2.973, 2.084, 6.777], [9.478, 7.644, 9.221], [0.846, 8.879, 5.131], [10.359, 7.862, 11.623], [8.918, 4.305, 6.12], [7.396, 2.096, 12.837], [3.496, 0.32, 24.805], [10.116, 7.317, 23.342], [5.982, 2.068, 23.041], [8.44, 5.573, 20.726], [5.98, 5.567, 23.049], [4.546, 7.446, 21.198], [4.603, 0.589, 17.089], [9.751, 5.65, 19.205], [1.742, 5.646, 19.106], [0.126, 0.953, 15.012], [0.731, 9.066, 23.049], [9.621, 9.002, 16.037], [0.729, 5.568, 23.055], [0.588, 7.284, 19.612], [7.368, 3.88, 20.802], [2.203, 2.068, 24.433], [0.868, 2.249, 16.37], [8.745, 3.816, 24.81], [8.706, 2.073, 22.846], [7.076, 1.939, 19.159], [6.967, 9.146, 19.262], [3.459, 2.075, 22.849], [4.573, 0.303, 21.218], [10.116, 3.818, 23.338], [3.207, 2.123, 20.83], [4.537, 5.666, 19.345], [0.446, 3.972, 19.196], [8.526, 2.087, 20.68], [5.981, 9.067, 23.046], [9.837, 7.315, 21.223], [9.859, 3.87, 21.095], [3.457, 9.066, 22.853], [3.494, 3.817, 24.808], [8.703, 5.567, 22.853], [2.202, 5.566, 24.438], [3.139, 9.06, 20.727], [2.034, 7.287, 21.048], [8.415, 9.065, 20.76], [2.202, 9.066, 24.437], [0.477, 0.087, 19.321], [8.745, 0.32, 24.8], [8.743, 7.317, 24.811], [7.451, 9.066, 24.434], [7.294, 7.27, 20.95], [10.119, 0.318, 23.333], [6.304, 3.816, 24.859], [3.454, 5.567, 22.851], [7.453, 2.068, 24.43], [3.494, 7.317, 24.806], [4.869, 0.318, 23.335], [6.306, 0.319, 24.859], [1.054, 3.816, 24.865], [3.13, 5.511, 20.7], [7.451, 5.566, 24.436], [4.673, 8.688, 14.846], [5.932, 0.346, 19.663], [1.056, 0.318, 24.86], [1.053, 7.32, 24.869], [6.303, 7.318, 24.862], [1.999, 3.692, 20.648], [2.061, 0.454, 20.573], [10.468, 6.141, 14.93], [4.865, 3.817, 23.334], [8.705, 9.064, 22.851], [4.427, 1.966, 19.227], [4.536, 3.785, 21.19], [0.731, 2.069, 23.046], [4.866, 7.315, 23.336], [0.866, 0.425, 17.33], [5.774, 7.375, 19.556], [4.9, 3.509, 17.178], [9.833, 0.231, 21.146], [7.066, 6.392, 16.841], [7.111, 4.696, 16.359], [0.584, 3.553, 14.574], [1.096, 5.195, 14.076], [10.299, 3.694, 17.155], [2.845, 2.25, 15.727], [2.193, 8.833, 16.102], [9.759, 8.955, 19.221], [5.83, 3.857, 19.346], [1.788, 8.897, 19.125], [4.085, 9.006, 16.98], [2.154, 2.65, 18.128], [6.309, 5.228, 11.703], [7.328, 0.35, 21.104], [10.092, 2.005, 19.314], [2.801, 8.012, 14.021], [5.576, 7.478, 17.433], [8.81, 4.326, 15.095], [0.536, 9.737, 15.523], [7.996, 2.787, 14.118], [0.927, 9.068, 13.927], [2.638, 5.851, 14.593], [7.026, 5.802, 18.815], [8.41, 5.42, 13.388], [3.79, 2.206, 17.262], [8.668, 6.868, 16.948]]}, "structure_after_r2SCAN": {"cell_angstrom": [10.5, 10.5, 30.0], "elements": "Si Si O O Si O O Si O Si Si Si O O O O Si Si O O O O Si O O O O O Si O Si O O O O O Si O Si O Si O O O O O O O O O Si O Si Si Si Si O Si O O O O O Si Si O O O O O O Si O Hf O Hf O O O O O O O O O Hf O Hf Hf O O O O O O Hf Hf O Hf Hf O O O O O O Hf Hf O Hf Hf Hf O O Hf O Hf O O Hf O Hf O O Hf Hf O Hf O O O O O O Hf O O O O Hf O Hf O O Mo O O Mo O O O O Tm O Tm O O O O Tm O Tm Mo O O O O O Mo O", "tags": "01100001000110100010110101011010010101101011100000010111000111101101010122212111112121121221121211112112222111212221222222221211222111221122111111111111111111111111111111", "positions_angstrom": [[4.136, 7.156, 6.33], [7.048, 9.95, 11.746], [7.706, 2.763, 11.328], [8.192, 3.64, 8.648], [0.783, 10.255, 5.982], [3.46, 0.611, 9.014], [5.888, 6.121, 8.549], [4.989, 6.127, 11.617], [10.328, 5.417, 7.927], [1.398, 2.364, 6.476], [1.23, 7.497, 5.901], [5.66, 7.984, 13.828], [8.015, 9.485, 10.551], [1.045, 3.868, 6.052], [2.56, 2.93, 10.02], [9.166, 0.664, 8.847], [3.33, 0.616, 7.407], [4.938, 7.411, 8.946], [4.656, 6.894, 13.064], [4.761, 0.127, 6.868], [5.686, 2.008, 12.84], [6.583, 7.234, 14.924], [5.347, 4.935, 7.527], [3.401, 1.037, 11.609], [4.253, 4.158, 8.436], [6.486, 8.793, 12.738], [7.31, 9.97, 7.083], [1.219, 6.596, 9.967], [9.046, 8.255, 10.547], [4.71, 5.647, 6.211], [8.644, 3.493, 10.207], [0.608, 2.029, 7.857], [0.932, 1.259, 5.347], [1.1, 0.712, 10.112], [3.703, 7.352, 7.889], [3.999, 4.94, 11.093], [5.804, 9.42, 7.151], [5.09, 2.639, 10.378], [8.089, 5.734, 11.954], [8.168, 1.87, 6.702], [10.479, 1.514, 9.255], [9.794, 10.191, 6.578], [7.841, 0.515, 12.665], [5.787, 0.152, 11.026], [0.589, 6.468, 12.457], [0.265, 6.257, 5.458], [1.03, 7.616, 7.531], [5.348, 8.243, 6.083], [2.071, 10.156, 7.0], [5.714, 8.797, 8.655], [7.937, 3.423, 7.075], [10.058, 2.728, 10.204], [8.584, 0.428, 7.325], [2.596, 1.296, 10.21], [3.973, 3.738, 9.972], [1.149, 7.544, 11.301], [6.418, 3.913, 6.898], [10.377, 4.962, 6.365], [2.784, 7.264, 5.473], [4.791, 7.314, 10.536], [2.494, 8.203, 11.774], [8.867, 4.975, 10.757], [3.901, 9.475, 18.893], [0.256, 6.779, 8.696], [4.984, 1.463, 11.491], [8.286, 7.268, 11.553], [2.973, 2.084, 6.777], [9.392, 7.587, 9.108], [0.846, 8.879, 5.131], [10.492, 8.662, 11.14], [8.918, 4.305, 6.12], [7.345, 2.065, 12.781], [2.917, 0.746, 24.574], [9.537, 7.743, 23.111], [5.403, 2.494, 22.811], [7.895, 5.989, 20.508], [5.4, 5.993, 22.818], [3.989, 7.867, 20.977], [4.698, 1.002, 17.123], [9.198, 6.006, 18.957], [1.181, 6.061, 18.869], [0.182, 1.208, 14.658], [0.151, 9.492, 22.818], [9.58, 9.488, 16.177], [0.149, 5.994, 22.824], [0.025, 7.703, 19.366], [6.834, 4.292, 20.672], [1.624, 2.494, 24.203], [0.858, 2.613, 16.037], [8.165, 4.242, 24.579], [8.126, 2.499, 22.615], [6.594, 2.402, 18.955], [6.404, 9.556, 19.008], [2.879, 2.501, 22.619], [4.034, 0.717, 20.95], [9.536, 4.244, 23.108], [2.707, 2.513, 20.596], [3.985, 6.094, 19.12], [-0.102, 4.373, 18.953], [7.997, 2.503, 20.47], [5.401, 9.493, 22.815], [9.284, 7.716, 20.979], [9.332, 4.298, 20.876], [2.877, 9.492, 22.622], [2.915, 4.243, 24.577], [8.123, 5.993, 22.622], [1.623, 5.992, 24.207], [2.589, 9.471, 20.459], [1.483, 7.696, 20.791], [7.853, 9.508, 20.527], [1.622, 9.492, 24.206], [-0.056, 0.526, 19.06], [8.165, 0.746, 24.569], [8.164, 7.744, 24.581], [6.872, 9.492, 24.203], [6.738, 7.719, 20.77], [9.54, 0.744, 23.102], [5.724, 4.242, 24.628], [2.874, 5.993, 22.621], [6.874, 2.494, 24.199], [2.914, 7.743, 24.576], [4.289, 0.744, 23.104], [5.726, 0.746, 24.629], [0.474, 4.242, 24.635], [2.566, 5.917, 20.442], [6.872, 5.992, 24.206], [4.61, 8.932, 14.628], [5.41, 0.799, 19.366], [0.476, 0.745, 24.629], [0.474, 7.746, 24.638], [5.724, 7.744, 24.631], [1.471, 4.032, 20.282], [1.528, 0.895, 20.298], [9.967, 6.391, 15.421], [4.286, 4.243, 23.103], [8.126, 9.49, 22.62], [3.964, 2.431, 18.992], [3.966, 4.214, 20.972], [0.152, 2.495, 22.815], [4.286, 7.741, 23.105], [0.64, 0.972, 17.165], [5.244, 7.78, 19.378], [4.777, 3.946, 16.892], [9.298, 0.671, 20.933], [6.793, 6.788, 16.758], [7.172, 5.069, 16.497], [0.526, 4.082, 14.426], [0.554, 5.856, 14.199], [10.044, 3.837, 16.903], [2.881, 2.298, 15.419], [2.193, 9.552, 15.816], [9.203, 9.418, 19.02], [5.342, 4.305, 19.177], [1.207, 9.315, 18.914], [4.074, 9.507, 16.706], [2.087, 3.261, 17.601], [6.463, 5.493, 11.845], [6.786, 0.772, 20.848], [9.553, 2.427, 19.094], [2.678, 8.362, 13.806], [5.209, 7.735, 17.19], [8.622, 4.291, 15.19], [0.416, 10.054, 15.337], [7.887, 2.725, 14.102], [0.575, 8.928, 13.962], [2.134, 6.464, 14.695], [6.525, 6.189, 18.747], [8.693, 5.384, 13.391], [3.714, 2.598, 16.978], [8.132, 7.692, 17.156]]}, "notes_on_the_results": {"known_limit": "Where our DFT code holds a lanthanide's 4f shell in the core, it uses pslibrary's PAW files with an added f projector. That projector was set by agreement with VASP, so a repeat in VASP isn't wholly independent. "}, "run_times": ["melt and quench of 2 cells with the learned potential PET-MAD, 64 runs (170 atoms): 2,460 to 6,256 s each on 4 vCPUs (AMD EPYC, Intel Xeon).", "r²SCAN relaxation in our DFT code, 127 runs (170 atoms): 142 to 1,276 s each on 16 vCPUs (AMD EPYC, Intel Xeon).", "HSE06 single point in our DFT code, 4 runs (170 atoms): 620 to 1,234 s each on 16 vCPUs (AMD EPYC, Intel Xeon)."]}